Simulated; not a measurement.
{"formula": "YIr3", "space_group": "R-3m", "property": "electric field gradients and quadrupole couplings", "method": {"name": "r²SCAN", "program": "dft", "known_error": "These runs use's own PAW data, which differ from the ground state's."}, "notes": ["The gradients are for atoms at rest. Vzz is the tensor's principal value of largest size. A coupling is the size of eQVzz/h, for the isotope's tabulated quadrupole moment Q (Stone, IAEA, INDC(NDS)-0833, 2021). A site's number counts its element's sites in the structure's order.", "Spin–orbit coupling is left out, which can move the gradients at and beside Ir. In our tests it moved some heavy elements' by next to nothing, and Bi's in Bi₂Se₃ by over half.", "The remaining notes are on the crystal's structure and ground state.", "A real form can lie above another if it is made at high pressure or temperature. DFT can also misrank two forms, as r²SCAN puts rutile above anatase, and hcp Co above bcc."], "caution": "Some of these results are doubtful; see the notes after them.", "structure": {"cell": {"a": 5.276, "c": 26.2}, "sites": [["Y", "3a", 0, 0, 0], ["Y", "6c", 0, 0, 0.1391], ["Ir", "3b", 0, 0, 0.5], ["Ir", "6c", 0, 0, 0.3325], ["Ir", "18h", 0.1658, 0.8342, 0.4151]], "relaxed_in": "r²SCAN", "starting_structure": "a calculated one from the Materials Project"}, "values": {"sites": {"Y1": {"Vzz_1e21_V_per_m2": 9.79, "asymmetry": 0.0}, "Y2": {"Vzz_1e21_V_per_m2": 2.69, "asymmetry": 0.0}, "Ir1": {"Vzz_1e21_V_per_m2": -18.6, "asymmetry": 0.0, "Vzz_axis": "along c", "isotope": "191Ir", "quadrupole_coupling_size_MHz": 367, "highest_NQR_line_MHz": 184}, "Ir2": {"Vzz_1e21_V_per_m2": -11.1, "asymmetry": 0.0, "Vzz_axis": "along c", "isotope": "191Ir", "quadrupole_coupling_size_MHz": 219, "highest_NQR_line_MHz": 109}, "Ir3": {"Vzz_1e21_V_per_m2": -17.1, "asymmetry": 0.41, "Vzz_axis": "at 33° to its shortest bond (to Ir)", "isotope": "191Ir", "quadrupole_coupling_size_MHz": 338, "highest_NQR_line_MHz": 173}}}, "ground_state": {"method": "r²SCAN", "program": "dft", "energy_above_hull_meV_per_atom": 12, "magnetic_order": "none"}, "notes_on_the_results": {"notes": ["By Löwdin's projections in the DFT code, Ir1's d orbitals hold 7.98 electrons, and dxy + dx²−y² − (dxz + dyz)/2 − dz² is +0.26, with z along the axis of Vzz; Ir2's d orbitals hold 7.98 electrons, and dxy + dx²−y² − (dxz + dyz)/2 − dz² is +0.38, with z along the axis of Vzz; Ir3's d orbitals hold 7.93 electrons, and dxy + dx²−y² − (dxz + dyz)/2 − dz² is +0.23, with z along the axis of Vzz. These counts move charge from anions to cations, so they compare only between sites with like neighbours, and to about 0.03 electron. A positive imbalance makes Vzz more positive, but uneven p orbitals, which aren't counted, often outweigh it.", "The gradient at Ir1, Ir2 and Ir3 is less sure than the known error says.", "At Y1 and Y2, a coarser mesh of k-points may change the gradient by up to a quarter, or by 0.04 × 10²¹ V/m² where it is small.", "The remaining notes are on the crystal's structure and ground state.", "Another structure of this formula, one built by analogy with a form of YRh₃, in space group P6_3/mmc, lies 8 meV per atom below the crystal."]}, "run_times": {"this_property": ["r²SCAN single point with electric field gradients (12 atoms, 864 k-points): 75 s on 4 vCPUs (Intel Xeon).", "r²SCAN single point with electric field gradients on a coarser k-mesh as a check (12 atoms, 500 k-points): 39 s on 4 vCPUs (Intel Xeon).", "r²SCAN single point (12 atoms, 500 k-points): 29 s on 4 vCPUs (AMD EPYC).", "Together these used 9.5 vCPU-minutes."]}}